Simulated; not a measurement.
{"formula": "YVO4", "space_group": "I4_1/a", "property": "Raman spectrum", "method": {"name": "harmonic modes at Γ, from force constants, Born charges and Raman tensors by perturbation theory in r²SCAN, with Placzek's formula for a powder's areas at 532 nm and 300 K, off resonance", "program": "The DFT code, with our own scripts for the modes, their symmetries and their areas", "known_error": "In our tests on 40 insulators, half of 110 measured Raman lines were met within 1.4%, and nine in ten within 7%; the line of largest area was the one that is measured strongest in 8 of 10 crystals (whose spectra we took from memory), and no efficiency was set against a measured one."}, "notes": ["Strongest means of largest area. Widths aren't calculated, and a narrow line may stand taller.", "Only a few kinds of bond are examined in naming a mode's motion, so it may also stretch others.", "The remaining notes are on the crystal's structure and ground state.", "A real form can lie above another if it is made at high pressure or temperature. DFT can also misrank two forms, as r²SCAN puts rutile above anatase, and hcp Co above bcc.", "In our tests on thirteen oxides of pentavalent V, the gap in r²SCAN was from 13% narrower than the measured one to 30% wider, and more often wider."], "structure": {"origin_choice": 2, "cell": {"a": 5.028, "c": 11.203}, "sites": [["Y", "4a", 0, 0.25, 0.125], ["V", "4b", 0, 0.25, 0.625], ["O", "16f", 0.1446, 0.0034, 0.2946]], "relaxed_in": "r²SCAN", "starting_structure": "a calculated one from the Materials Project"}, "values": {"lines_allowed_by_symmetry": 13, "strongest_line_cm-1": 847, "strongest_line_percent_of_area": 36, "strongest_line_efficiency_1e-9_per_cm_per_sr": 590, "total_efficiency_1e-9_per_cm_per_sr": 1600, "lines": [{"frequency_cm-1": 152, "symmetry": "Eg", "area_percent_of_strongest": 3, "kinetic_energy_and_motion": "Y 85%"}, {"frequency_cm-1": 167, "symmetry": "Bg", "area_percent_of_strongest": 11, "kinetic_energy_and_motion": "V 48%, Y 30%, O 23%; shifts VO₄ groups"}, {"frequency_cm-1": 204, "symmetry": "Bg", "area_percent_of_strongest": 3, "kinetic_energy_and_motion": "Y 68%, O 18%; stretches Y–O"}, {"frequency_cm-1": 205, "symmetry": "Eg", "area_percent_of_strongest": 8, "kinetic_energy_and_motion": "O 56%, V 33%; shifts VO₄ groups"}, {"frequency_cm-1": 246, "symmetry": "Ag", "area_percent_of_strongest": 10, "kinetic_energy_and_motion": "O 100%; turns VO₄ groups"}, {"frequency_cm-1": 321, "symmetry": "Eg", "area_percent_of_strongest": 8, "kinetic_energy_and_motion": "O 77%, V 20%; turns VO₄ groups"}, {"frequency_cm-1": 348, "symmetry": "Ag", "area_percent_of_strongest": 51, "kinetic_energy_and_motion": "O 100%; bends VO₄ groups"}, {"frequency_cm-1": 370, "symmetry": "Bg", "area_percent_of_strongest": 46, "kinetic_energy_and_motion": "O 96%; bends VO₄ groups"}, {"frequency_cm-1": 422, "symmetry": "Bg", "area_percent_of_strongest": 5, "kinetic_energy_and_motion": "O 96%; bends VO₄ groups"}, {"frequency_cm-1": 438, "symmetry": "Eg", "area_percent_of_strongest": 9, "kinetic_energy_and_motion": "O 92%; bends VO₄ groups"}, {"frequency_cm-1": 760, "symmetry": "Eg", "area_percent_of_strongest": 6, "kinetic_energy_and_motion": "O 67%, V 32%; stretches V–O antisymmetrically"}, {"frequency_cm-1": 821, "symmetry": "Bg", "area_percent_of_strongest": 14, "kinetic_energy_and_motion": "O 67%, V 32%; stretches V–O antisymmetrically"}, {"frequency_cm-1": 847, "symmetry": "Ag", "area_percent_of_strongest": 100, "kinetic_energy_and_motion": "O 100%; stretches V–O symmetrically"}], "optical_modes_by_where_symmetry_allows_them": {"Raman": "3Ag + 5Bg + 5Eg", "infrared": "4Au + 4Eu", "neither Raman nor infrared": "3Bu"}, "mean_electronic_permittivity": 4.6}, "measured": ["The measured highest Raman-active phonon that isn't an LO mode is 828 cm⁻¹, in a phase made by pressure, at room temperature, by Raman scattering (Jayaraman et al., Journal of Physics and Chemistry of Solids, 1987).", "A measured frequency includes anharmonicity, which a harmonic one leaves out, and a mode that the measurement doesn't see can lie higher."], "ground_state": {"method": "r²SCAN", "program": "dft", "energy_above_hull_meV_per_atom": 24, "magnetic_order": "none"}, "notes_on_the_results": {"notes": ["In the vibration at 847 cm⁻¹, with the largest move of an atom taken as 0.1 Å, the first-order changes of length include +0.10 Å for V–O (1.72 Å long) and −0.07 to −0.05 Å for Y–O (2.35 to 2.38 Å long, and changing most at 2.38).", "A separate calculation of its harmonic spectrum, by frozen waves, found no imaginary mode at its own wavevectors.", "The remaining notes are on the crystal's structure and ground state.", "The crystal lies 24 meV per atom above another structure of this formula, a measured one (COD 9009764) in space group I4_1/amd."]}, "run_times": {"this_property": ["r²SCAN DFPT Γ-point phonons, permittivity and Born charges with their ground state (12 atoms, 75 k-points, further k-points of its own for the field's response): 27 s on 4 vCPUs (Intel Xeon 6975P-C).", "r²SCAN DFPT Raman tensors and χ⁽²⁾ with their ground state (12 atoms, 3×3×3 k-mesh, 4×4×4 k-mesh for the density and further k-points of its own for the field's response): 24 s on 16 vCPUs (AMD EPYC).", "Together these used 8.2 vCPU-minutes."]}}